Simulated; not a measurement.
{"material": "amorphous La₀.₈Hf₀.₂O₁.₃₇N₀.₁₅ on 4H-SiC", "family": "amorphous insulators on GaN and silicon carbide", "design": {"channel": "4H-SiC", "host": "La", "guest": "Hf", "share": 0.2, "nitrogen": 0.1}, "what": "one periodic stack of amorphous La₀.₈Hf₀.₂O₁.₃₇N₀.₁₅ and 4H-SiC(0001), with two interfaces", "formula": "Hf7La28C120H24N6O59Si120", "method": "Quenched from the melt with the learned potential PET-MAD, and partly relaxed in r²SCAN with the channel's inner planes held. The barriers use this stack's line-up, HSE06 edges for the channel, and dielectric-dependent PBE0 edges for the vibrating glass. The channel is two mirrored halves, whose backs are capped with hydrogen and face each other across a gap.", "check_against_measurements": {"summary": "Barriers for holes were compared with 18 photoemission values from three groups, mostly of simple oxides on GaN. A change of insulator within one group's values was 0.63 eV off, against 1.03 eV for predicting no change, but among the metal oxides alone it was hardly better than predicting no change. Barriers for electrons failed the same check (1.6 eV off, no better than no change), and oxynitrides, the interface's own dipole and the other properties are unchecked.", "properties": {"barrier for holes": {"bar": "missed, with an error in a change of 0.63 eV, where 0.5 was allowed and predicting no change gives 1.03", "least_change_taken_as_resolved": "0.65 eV"}}, "failed": {"barrier for electrons": "an error in a change of 1.63 eV, against a bar of 0.50 and 1.60 for predicting no change"}}, "known_limit": "Against 12 measured cases on GaN and SiC, ten of this method's conduction edges were within about 0.8 eV, as often high as low. MgO's was about 3 eV too low, and that of an oxide of Al and Ti 1.5 eV too high. So a change in the barrier for electrons between insulators was no better than predicting none.", "caveats": ["By our own rule, a cell is partly crystallised if its cations' strongest Bragg peak is over half a perfect crystal's. Glassy ones have 0.15 to 0.4 of it, and some lie between.", "The hybrid's gaps of these glasses can miss those of real films by about 2 eV either way. Silica's is 9.9 eV against a measured 8.9 (Afanas'ev and Stesmans, 2000), and MgO's barriers on GaN are 2.3 eV for holes and 0.1 for electrons, against a measured 1.2 and 2.8 (Supardan and colleagues, 2019)."], "caution": "Some of these results are doubtful; see the notes after them.", "quench_ps": 13.8, "partly_crystallised": false, "strongest_bragg_peak_of_the_cations": 0.42, "barriers_ev": {"electrons": -0.144, "holes": 1.083}, "r2scan_gap_at_one_k_point_ev": 1.896, "largest_force_left_ev_angstrom": 0.061, "structure_from_learned_potential": {"lattice_angstrom": [[9.228, 5.328, 0.0], [-9.228, 5.328, 0.0], [0.0, 0.0, 46.187]], "sites_fractional": [["Si", 0.0052, 0.5012, 0.5955], ["Si", 0.1666, 0.8352, 0.5939], ["Si", 0.9986, 0.0036, 0.592], ["Si", 0.1668, 0.3335, 0.5928], ["Si", 0.3368, 0.6683, 0.5936], ["Si", 0.333, 0.1706, 0.5956], ["Si", 0.4984, 0.5011, 0.594], ["Si", 0.6651, 0.8303, 0.5914], ["Si", 0.5008, 0.0001, 0.5939], ["Si", 0.6678, 0.3376, 0.5934], ["Si", 0.8333, 0.6681, 0.593], ["Si", 0.8307, 0.1672, 0.5939], ["C", 0.1682, 0.6682, 0.5806], ["C", 0.3343, 0.0033, 0.5813], ["C", 0.1687, 0.1684, 0.5795], ["C", 0.3336, 0.5007, 0.5796], ["C", 0.5007, 0.8351, 0.5793], ["C", 0.4994, 0.3348, 0.5807], ["C", 0.6658, 0.6644, 0.5795], ["C", 0.8303, 0.0005, 0.5791], ["C", 0.6651, 0.1689, 0.5802], ["C", 0.8372, 0.5022, 0.5806], ["C", 0.9996, 0.8345, 0.5799], ["C", 0.9995, 0.3335, 0.5805], ["Si", 0.1666, 0.6666, 0.5394], ["Si", 0.3336, 0.001, 0.5395], ["Si", 0.1676, 0.1672, 0.5388], ["Si", 0.3334, 0.5001, 0.5389], ["Si", 0.4999, 0.8339, 0.5386], ["Si", 0.4994, 0.3332, 0.5393], ["Si", 0.6663, 0.6658, 0.5386], ["Si", 0.8326, 0.0003, 0.5385], ["Si", 0.6662, 0.167, 0.5391], ["Si", 0.8345, 0.5003, 0.5392], ["Si", 0.9999, 0.8332, 0.5389], ["Si", 0.9998, 0.3336, 0.5392], ["C", 0.1667, 0.5, 0.5253], ["C", 0.3333, 0.8333, 0.5253], ["C", 0.1667, 1.0, 0.5253], ["C", 0.3333, 0.3333, 0.5253], ["C", 0.5, 0.6667, 0.5253], ["C", 0.5, 0.1667, 0.5253], ["C", 0.6667, 0.5, 0.5253], ["C", 0.8333, 0.8333, 0.5253], ["C", 0.6667, 1.0, 0.5253], ["C", 0.8333, 0.3333, 0.5253], ["C", 0.0, 0.6667, 0.5253], ["C", 0.0, 0.1667, 0.5253], ["Si", 0.1667, 0.5, 0.4843], ["Si", 0.3333, 0.8333, 0.4843], ["Si", 0.1667, 1.0, 0.4843], ["Si", 0.3333, 0.3333, 0.4843], ["Si", 0.5, 0.6667, 0.4843], ["Si", 0.5, 0.1667, 0.4843], ["Si", 0.6667, 0.5, 0.4843], ["Si", 0.8333, 0.8333, 0.4843], ["Si", 0.6667, 1.0, 0.4843], ["Si", 0.8333, 0.3333, 0.4843], ["Si", 0.0, 0.6667, 0.4843], ["Si", 0.0, 0.1667, 0.4843], ["C", 0.1667, 0.6667, 0.4707], ["C", 0.3333, 0.0, 0.4707], ["C", 0.1667, 0.1667, 0.4707], ["C", 0.3333, 0.5, 0.4707], ["C", 0.5, 0.8333, 0.4707], ["C", 0.5, 0.3333, 0.4707], ["C", 0.6667, 0.6667, 0.4707], ["C", 0.8333, 0.0, 0.4707], ["C", 0.6667, 0.1667, 0.4707], ["C", 0.8333, 0.5, 0.4707], ["C", 0.0, 0.8333, 0.4707], ["C", 0.0, 0.3333, 0.4707], ["Si", 0.1667, 0.6667, 0.4298], ["Si", 0.3333, 0.0, 0.4298], ["Si", 0.1667, 0.1667, 0.4298], ["Si", 0.3333, 0.5, 0.4298], ["Si", 0.5, 0.8333, 0.4298], ["Si", 0.5, 0.3333, 0.4298], ["Si", 0.6667, 0.6667, 0.4298], ["Si", 0.8333, 0.0, 0.4298], ["Si", 0.6667, 0.1667, 0.4298], ["Si", 0.8333, 0.5, 0.4298], ["Si", 0.0, 0.8333, 0.4298], ["Si", 0.0, 0.3333, 0.4298], ["C", 1.0, 0.5, 0.4163], ["C", 0.1667, 0.8333, 0.4163], ["C", 0.0, 0.0, 0.4163], ["C", 0.1667, 0.3333, 0.4163], ["C", 0.3333, 0.6667, 0.4163], ["C", 0.3333, 0.1667, 0.4163], ["C", 0.5, 0.5, 0.4163], ["C", 0.6667, 0.8333, 0.4163], ["C", 0.5, 1.0, 0.4163], ["C", 0.6667, 0.3333, 0.4163], ["C", 0.8333, 0.6667, 0.4163], ["C", 0.8333, 0.1667, 0.4163], ["Si", 1.0, 0.5, 0.3753], ["Si", 0.1667, 0.8333, 0.3753], ["Si", 0.0, 0.0, 0.3753], ["Si", 0.1667, 0.3333, 0.3753], ["Si", 0.3333, 0.6667, 0.3753], ["Si", 0.3333, 0.1667, 0.3753], ["Si", 0.5, 0.5, 0.3753], ["Si", 0.6667, 0.8333, 0.3753], ["Si", 0.5, 1.0, 0.3753], ["Si", 0.6667, 0.3333, 0.3753], ["Si", 0.8333, 0.6667, 0.3753], ["Si", 0.8333, 0.1667, 0.3753], ["C", 0.1667, 0.6667, 0.3616], ["C", 0.3333, 0.0, 0.3616], ["C", 0.1667, 0.1667, 0.3616], ["C", 0.3333, 0.5, 0.3616], ["C", 0.5, 0.8333, 0.3616], ["C", 0.5, 0.3333, 0.3616], ["C", 0.6667, 0.6667, 0.3616], ["C", 0.8333, 0.0, 0.3616], ["C", 0.6667, 0.1667, 0.3616], ["C", 0.8333, 0.5, 0.3616], ["C", 0.0, 0.8333, 0.3616], ["C", 0.0, 0.3333, 0.3616], ["H", 0.1667, 0.6667, 0.3385], ["H", 0.3333, 0.0, 0.3385], ["H", 0.1667, 0.1667, 0.3385], ["H", 0.3333, 0.5, 0.3385], ["H", 0.5, 0.8333, 0.3385], ["H", 0.5, 0.3333, 0.3385], ["H", 0.6667, 0.6667, 0.3385], ["H", 0.8333, 0.0, 0.3385], ["H", 0.6667, 0.1667, 0.3385], ["H", 0.8333, 0.5, 0.3385], ["H", 0.0, 0.8333, 0.3385], ["H", 0.0, 0.3333, 0.3385], ["Si", 0.9728, 0.4785, 0.0011], ["Si", 0.1648, 0.8307, 0.9966], ["Si", 0.0003, 0.0009, 0.0005], ["Si", 0.1573, 0.3294, 0.9975], ["Si", 0.3329, 0.6649, 0.9982], ["Si", 0.3323, 0.164, 0.0001], ["Si", 0.5033, 0.5005, 0.9978], ["Si", 0.6658, 0.838, 0.9987], ["Si", 0.5008, 0.0035, 0.9987], ["Si", 0.6957, 0.3408, 0.0012], ["Si", 0.8348, 0.6693, 1.0], ["Si", 0.8326, 0.1675, 0.0052], ["C", 0.1578, 0.6579, 0.01], ["C", 0.3309, 0.9959, 0.0128], ["C", 0.1671, 0.1687, 0.0133], ["C", 0.3323, 0.4965, 0.0117], ["C", 0.4978, 0.8345, 0.0128], ["C", 0.5092, 0.3332, 0.0107], ["C", 0.6662, 0.6696, 0.0123], ["C", 0.8331, 0.9988, 0.0144], ["C", 0.6648, 0.1638, 0.0153], ["C", 0.834, 0.5104, 0.0175], ["C", 0.0024, 0.8349, 0.0129], ["C", 0.9992, 0.3317, 0.0158], ["Si", 0.1645, 0.6649, 0.0531], ["Si", 0.3323, 0.9985, 0.0539], ["Si", 0.1668, 0.1674, 0.0542], ["Si", 0.3331, 0.4993, 0.0534], ["Si", 0.4994, 0.8333, 0.0539], ["Si", 0.5024, 0.3338, 0.0535], ["Si", 0.6661, 0.667, 0.0538], ["Si", 0.8331, 0.9997, 0.0551], ["Si", 0.6657, 0.1659, 0.0555], ["Si", 0.8335, 0.5021, 0.0564], ["Si", 0.0011, 0.8335, 0.054], ["Si", 0.0007, 0.3335, 0.0557], ["C", 0.1667, 0.5, 0.068], ["C", 0.3333, 0.8333, 0.068], ["C", 0.1667, 1.0, 0.068], ["C", 0.3333, 0.3333, 0.068], ["C", 0.5, 0.6667, 0.068], ["C", 0.5, 0.1667, 0.068], ["C", 0.6667, 0.5, 0.068], ["C", 0.8333, 0.8333, 0.068], ["C", 0.6667, 1.0, 0.068], ["C", 0.8333, 0.3333, 0.068], ["C", 0.0, 0.6667, 0.068], ["C", 0.0, 0.1667, 0.068], ["Si", 0.1667, 0.5, 0.109], ["Si", 0.3333, 0.8333, 0.109], ["Si", 0.1667, 1.0, 0.109], ["Si", 0.3333, 0.3333, 0.109], ["Si", 0.5, 0.6667, 0.109], ["Si", 0.5, 0.1667, 0.109], ["Si", 0.6667, 0.5, 0.109], ["Si", 0.8333, 0.8333, 0.109], ["Si", 0.6667, 1.0, 0.109], ["Si", 0.8333, 0.3333, 0.109], ["Si", 0.0, 0.6667, 0.109], ["Si", 0.0, 0.1667, 0.109], ["C", 0.1667, 0.6667, 0.1227], ["C", 0.3333, 0.0, 0.1227], ["C", 0.1667, 0.1667, 0.1227], ["C", 0.3333, 0.5, 0.1227], ["C", 0.5, 0.8333, 0.1227], ["C", 0.5, 0.3333, 0.1227], ["C", 0.6667, 0.6667, 0.1227], ["C", 0.8333, 0.0, 0.1227], ["C", 0.6667, 0.1667, 0.1227], ["C", 0.8333, 0.5, 0.1227], ["C", 0.0, 0.8333, 0.1227], ["C", 0.0, 0.3333, 0.1227], ["Si", 0.1667, 0.6667, 0.1636], ["Si", 0.3333, 0.0, 0.1636], ["Si", 0.1667, 0.1667, 0.1636], ["Si", 0.3333, 0.5, 0.1636], ["Si", 0.5, 0.8333, 0.1636], ["Si", 0.5, 0.3333, 0.1636], ["Si", 0.6667, 0.6667, 0.1636], ["Si", 0.8333, 0.0, 0.1636], ["Si", 0.6667, 0.1667, 0.1636], ["Si", 0.8333, 0.5, 0.1636], ["Si", 0.0, 0.8333, 0.1636], ["Si", 0.0, 0.3333, 0.1636], ["C", 1.0, 0.5, 0.1771], ["C", 0.1667, 0.8333, 0.1771], ["C", 0.0, 0.0, 0.1771], ["C", 0.1667, 0.3333, 0.1771], ["C", 0.3333, 0.6667, 0.1771], ["C", 0.3333, 0.1667, 0.1771], ["C", 0.5, 0.5, 0.1771], ["C", 0.6667, 0.8333, 0.1771], ["C", 0.5, 1.0, 0.1771], ["C", 0.6667, 0.3333, 0.1771], ["C", 0.8333, 0.6667, 0.1771], ["C", 0.8333, 0.1667, 0.1771], ["Si", 1.0, 0.5, 0.2181], ["Si", 0.1667, 0.8333, 0.2181], ["Si", 0.0, 0.0, 0.2181], ["Si", 0.1667, 0.3333, 0.2181], ["Si", 0.3333, 0.6667, 0.2181], ["Si", 0.3333, 0.1667, 0.2181], ["Si", 0.5, 0.5, 0.2181], ["Si", 0.6667, 0.8333, 0.2181], ["Si", 0.5, 1.0, 0.2181], ["Si", 0.6667, 0.3333, 0.2181], ["Si", 0.8333, 0.6667, 0.2181], ["Si", 0.8333, 0.1667, 0.2181], ["C", 0.1667, 0.6667, 0.2317], ["C", 0.3333, 0.0, 0.2317], ["C", 0.1667, 0.1667, 0.2317], ["C", 0.3333, 0.5, 0.2317], ["C", 0.5, 0.8333, 0.2317], ["C", 0.5, 0.3333, 0.2317], ["C", 0.6667, 0.6667, 0.2317], ["C", 0.8333, 0.0, 0.2317], ["C", 0.6667, 0.1667, 0.2317], ["C", 0.8333, 0.5, 0.2317], ["C", 0.0, 0.8333, 0.2317], ["C", 0.0, 0.3333, 0.2317], ["H", 0.1667, 0.6667, 0.2549], ["H", 0.3333, 0.0, 0.2549], ["H", 0.1667, 0.1667, 0.2549], ["H", 0.3333, 0.5, 0.2549], ["H", 0.5, 0.8333, 0.2549], ["H", 0.5, 0.3333, 0.2549], ["H", 0.6667, 0.6667, 0.2549], ["H", 0.8333, 0.0, 0.2549], ["H", 0.6667, 0.1667, 0.2549], ["H", 0.8333, 0.5, 0.2549], ["H", 0.0, 0.8333, 0.2549], ["H", 0.0, 0.3333, 0.2549], ["La", 0.0839, 0.9542, 0.6625], ["O", 0.1795, 0.1938, 0.6833], ["O", 0.2477, 0.4808, 0.6808], ["La", 0.3558, 0.5394, 0.801], ["O", 0.3159, 0.3069, 0.8126], ["O", 0.9276, 0.6933, 0.8986], ["La", 0.3316, 0.2948, 0.8627], ["La", 0.9909, 0.282, 0.6659], ["O", 0.5057, 0.0793, 0.8267], ["La", 0.1647, 0.46, 0.7315], ["O", 0.8618, 0.3245, 0.9063], ["O", 0.9065, 0.681, 0.7993], ["O", 0.5083, 0.4993, 0.9622], ["O", 0.2838, 0.0346, 0.7855], ["O", 0.3898, 0.6327, 0.7535], ["O", 0.1699, 0.0339, 0.8474], ["O", 0.5881, 0.5523, 0.7883], ["O", 0.3699, 0.8109, 0.8653], ["O", 0.825, 0.6634, 0.6291], ["O", 0.1386, 0.5674, 0.8149], ["La", 0.737, 0.742, 0.9286], ["O", 0.3497, 0.6735, 0.6284], ["O", 0.6726, 0.3529, 0.6293], ["O", 0.3463, 0.6741, 0.9632], ["O", 0.9582, 0.6864, 0.6805], ["La", 0.4602, 0.8433, 0.7259], ["La", 0.223, 0.704, 0.6621], ["La", 0.1461, 0.0237, 0.9305], ["O", 0.7718, 0.5543, 0.7318], ["La", 0.2717, 0.9037, 0.8299], ["O", 0.2083, 0.695, 0.7152], ["La", 0.4019, 0.8509, 0.9249], ["O", 0.6793, 0.8606, 0.9638], ["O", 0.3702, 0.5441, 0.8559], ["Hf", 0.7465, 0.7352, 0.8098], ["O", 0.7659, 0.3094, 0.7939], ["Hf", 0.7639, 0.559, 0.8694], ["O", 0.4912, 0.1005, 0.9044], ["Hf", 0.9359, 0.5111, 0.8021], ["O", 0.5255, 0.2747, 0.746], ["O", 0.9887, 0.5071, 0.7584], ["Hf", 0.5285, 0.7618, 0.8614], ["O", 0.1674, 0.8405, 0.6294], ["La", 0.3111, 0.4757, 0.932], ["N", 0.0125, 0.5023, 0.6338], ["La", 0.931, 0.0089, 0.8604], ["La", 0.8364, 0.9922, 0.7247], ["O", 0.0881, 0.2667, 0.8651], ["N", 0.8305, 0.3709, 0.9726], ["O", 0.787, 0.3531, 0.6831], ["O", 0.6944, 0.9906, 0.8584], ["Hf", 0.8527, 0.5092, 0.6532], ["La", 0.0056, 0.7173, 0.7326], ["O", 0.3191, 0.2613, 0.9131], ["La", 0.5166, 0.2766, 0.7984], ["O", 0.653, 0.4892, 0.907], ["O", 0.554, 0.7714, 0.8149], ["Hf", 0.3249, 0.3645, 0.6591], ["La", 0.5464, 0.5224, 0.7372], ["O", 0.8403, 0.6582, 0.9647], ["O", 0.3239, 0.1571, 0.965], ["O", 0.9201, 0.9949, 0.9107], ["O", 0.6172, 0.7487, 0.711], ["O", 0.2499, 0.3148, 0.7536], ["O", 0.5895, 0.367, 0.8512], ["La", 0.6661, 0.6708, 0.6659], ["O", 0.3359, 0.1841, 0.632], ["N", 0.8173, 0.1611, 0.6309], ["O", 0.9962, 0.0132, 0.6265], ["N", 0.1174, 0.32, 0.9613], ["O", 0.6551, 0.8134, 0.6275], ["O", 0.9905, 0.0001, 0.9655], ["La", 0.7619, 0.3161, 0.7356], ["O", 0.5087, 0.9952, 0.63], ["La", 0.8881, 0.1678, 0.9393], ["O", 0.1856, 0.5966, 0.912], ["La", 0.537, 0.286, 0.9371], ["O", 0.4961, 0.4129, 0.686], ["La", 0.682, 0.0257, 0.8023], ["O", 0.4933, 0.502, 0.63], ["O", 0.657, 0.0215, 0.7525], ["O", 0.1719, 0.3331, 0.6283], ["Hf", 0.6857, 0.9836, 0.6514], ["La", 0.6627, 0.1941, 0.8693], ["O", 0.3108, 0.9994, 0.6912], ["La", 0.9693, 0.564, 0.9331], ["N", 0.8644, 0.9579, 0.8048], ["La", 0.1119, 0.4923, 0.8662], ["O", 0.9395, 0.2425, 0.7187], ["O", 0.1664, 0.8317, 0.9605], ["O", 0.5333, 0.7429, 0.9056], ["N", 0.7306, 0.7189, 0.8537], ["O", 0.835, 0.9563, 0.6757], ["La", 0.1183, 0.1044, 0.79], ["O", 0.8904, 0.4885, 0.8476], ["La", 0.2851, 0.1438, 0.7261], ["La", 0.523, 0.1729, 0.665], ["O", 0.6039, 0.0176, 0.6878], ["O", 0.0389, 0.9653, 0.7384], ["O", 0.5164, 0.0291, 0.9638]]}, "structure_after_r2scan": {"lattice_angstrom": [[9.228, 5.328, 0.0], [-9.228, 5.328, 0.0], [0.0, 0.0, 46.187]], "sites_fractional": [["Si", 0.0051, 0.5004, 0.5955], ["Si", 0.1666, 0.8347, 0.5936], ["Si", 0.999, 0.0031, 0.5919], ["Si", 0.1669, 0.3328, 0.5925], ["Si", 0.3372, 0.6682, 0.5933], ["Si", 0.3332, 0.1698, 0.5951], ["Si", 0.4979, 0.5005, 0.5936], ["Si", 0.6653, 0.8299, 0.591], ["Si", 0.5003, 0.9997, 0.5934], ["Si", 0.6673, 0.3368, 0.5932], ["Si", 0.8329, 0.6672, 0.5929], ["Si", 0.83, 0.1658, 0.5938], ["C", 0.1683, 0.6677, 0.5805], ["C", 0.3339, 0.0025, 0.581], ["C", 0.1686, 0.1679, 0.5793], ["C", 0.3332, 0.5004, 0.5795], ["C", 0.501, 0.8348, 0.579], ["C", 0.4995, 0.3346, 0.5804], ["C", 0.6657, 0.6641, 0.5793], ["C", 0.8308, 0.9997, 0.579], ["C", 0.665, 0.1686, 0.58], ["C", 0.8369, 0.5015, 0.5805], ["C", 0.9994, 0.8339, 0.5799], ["C", 0.9995, 0.3327, 0.5805], ["Si", 0.1665, 0.6664, 0.5393], ["Si", 0.3335, 0.0009, 0.5394], ["Si", 0.1677, 0.167, 0.5388], ["Si", 0.3333, 0.5, 0.5388], ["Si", 0.4999, 0.8338, 0.5386], ["Si", 0.4994, 0.3332, 0.5392], ["Si", 0.6663, 0.6657, 0.5385], ["Si", 0.8327, 0.0002, 0.5385], ["Si", 0.6662, 0.1669, 0.539], ["Si", 0.8345, 0.5002, 0.5392], ["Si", 0.9998, 0.8331, 0.5389], ["Si", 0.9997, 0.3334, 0.5392], ["C", 0.1667, 0.5, 0.5253], ["C", 0.3333, 0.8333, 0.5253], ["C", 0.1667, 1.0, 0.5253], ["C", 0.3333, 0.3333, 0.5253], ["C", 0.5, 0.6667, 0.5253], ["C", 0.5, 0.1667, 0.5253], ["C", 0.6667, 0.5, 0.5253], ["C", 0.8333, 0.8333, 0.5253], ["C", 0.6667, 1.0, 0.5253], ["C", 0.8333, 0.3333, 0.5253], ["C", 0.0, 0.6667, 0.5253], ["C", 0.0, 0.1667, 0.5253], ["Si", 0.1667, 0.5, 0.4843], ["Si", 0.3333, 0.8333, 0.4843], ["Si", 0.1667, 1.0, 0.4843], ["Si", 0.3333, 0.3333, 0.4843], ["Si", 0.5, 0.6667, 0.4843], ["Si", 0.5, 0.1667, 0.4843], ["Si", 0.6667, 0.5, 0.4843], ["Si", 0.8333, 0.8333, 0.4843], ["Si", 0.6667, 1.0, 0.4843], ["Si", 0.8333, 0.3333, 0.4843], ["Si", 0.0, 0.6667, 0.4843], ["Si", 0.0, 0.1667, 0.4843], ["C", 0.1667, 0.6667, 0.4707], ["C", 0.3333, 0.0, 0.4707], ["C", 0.1667, 0.1667, 0.4707], ["C", 0.3333, 0.5, 0.4707], ["C", 0.5, 0.8333, 0.4707], ["C", 0.5, 0.3333, 0.4707], ["C", 0.6667, 0.6667, 0.4707], ["C", 0.8333, 0.0, 0.4707], ["C", 0.6667, 0.1667, 0.4707], ["C", 0.8333, 0.5, 0.4707], ["C", 0.0, 0.8333, 0.4707], ["C", 0.0, 0.3333, 0.4707], ["Si", 0.1667, 0.6667, 0.4298], ["Si", 0.3333, 0.0, 0.4298], ["Si", 0.1667, 0.1667, 0.4298], ["Si", 0.3333, 0.5, 0.4298], ["Si", 0.5, 0.8333, 0.4298], ["Si", 0.5, 0.3333, 0.4298], ["Si", 0.6667, 0.6667, 0.4298], ["Si", 0.8333, 0.0, 0.4298], ["Si", 0.6667, 0.1667, 0.4298], ["Si", 0.8333, 0.5, 0.4298], ["Si", 0.0, 0.8333, 0.4298], ["Si", 0.0, 0.3333, 0.4298], ["C", 1.0, 0.5, 0.4163], ["C", 0.1667, 0.8333, 0.4163], ["C", 0.0, 0.0, 0.4163], ["C", 0.1667, 0.3333, 0.4163], ["C", 0.3333, 0.6667, 0.4163], ["C", 0.3333, 0.1667, 0.4163], ["C", 0.5, 0.5, 0.4163], ["C", 0.6667, 0.8333, 0.4163], ["C", 0.5, 1.0, 0.4163], ["C", 0.6667, 0.3333, 0.4163], ["C", 0.8333, 0.6667, 0.4163], ["C", 0.8333, 0.1667, 0.4163], ["Si", 1.0, 0.5, 0.3753], ["Si", 0.1667, 0.8333, 0.3753], ["Si", 0.0, 0.0, 0.3753], ["Si", 0.1667, 0.3333, 0.3753], ["Si", 0.3333, 0.6667, 0.3753], ["Si", 0.3333, 0.1667, 0.3753], ["Si", 0.5, 0.5, 0.3753], ["Si", 0.6667, 0.8333, 0.3753], ["Si", 0.5, 1.0, 0.3753], ["Si", 0.6667, 0.3333, 0.3753], ["Si", 0.8333, 0.6667, 0.3753], ["Si", 0.8333, 0.1667, 0.3753], ["C", 0.1667, 0.6667, 0.3616], ["C", 0.3333, 0.0, 0.3616], ["C", 0.1667, 0.1667, 0.3616], ["C", 0.3333, 0.5, 0.3616], ["C", 0.5, 0.8333, 0.3616], ["C", 0.5, 0.3333, 0.3616], ["C", 0.6667, 0.6667, 0.3616], ["C", 0.8333, 0.0, 0.3616], ["C", 0.6667, 0.1667, 0.3616], ["C", 0.8333, 0.5, 0.3616], ["C", 0.0, 0.8333, 0.3616], ["C", 0.0, 0.3333, 0.3616], ["H", 0.1667, 0.6667, 0.3385], ["H", 0.3333, 0.0, 0.3385], ["H", 0.1667, 0.1667, 0.3385], ["H", 0.3333, 0.5, 0.3385], ["H", 0.5, 0.8333, 0.3385], ["H", 0.5, 0.3333, 0.3385], ["H", 0.6667, 0.6667, 0.3385], ["H", 0.8333, 0.0, 0.3385], ["H", 0.6667, 0.1667, 0.3385], ["H", 0.8333, 0.5, 0.3385], ["H", 0.0, 0.8333, 0.3385], ["H", 0.0, 0.3333, 0.3385], ["Si", 0.9803, 0.4793, 0.0034], ["Si", 0.166, 0.8296, 0.9967], ["Si", 0.0002, 0.9997, 0.0], ["Si", 0.1535, 0.3248, 0.9982], ["Si", 0.3333, 0.6622, 0.9985], ["Si", 0.3298, 0.1615, 0.0001], ["Si", 0.5035, 0.4991, 0.9974], ["Si", 0.6675, 0.8393, 0.9975], ["Si", 0.4998, 0.0008, 0.999], ["Si", 0.6883, 0.3333, 0.0032], ["Si", 0.8349, 0.6644, 0.9996], ["Si", 0.8323, 0.1883, 0.0044], ["C", 0.1604, 0.6586, 0.0105], ["C", 0.3306, 0.9949, 0.0128], ["C", 0.1659, 0.1658, 0.0135], ["C", 0.332, 0.4939, 0.0114], ["C", 0.4984, 0.8323, 0.0123], ["C", 0.5064, 0.3316, 0.0108], ["C", 0.6679, 0.6697, 0.0115], ["C", 0.8336, 0.0083, 0.0117], ["C", 0.6578, 0.1588, 0.0169], ["C", 0.8335, 0.5063, 0.0171], ["C", 0.0009, 0.8322, 0.0125], ["C", 0.0041, 0.3338, 0.0177], ["Si", 0.1648, 0.6648, 0.0535], ["Si", 0.3322, 0.9982, 0.0538], ["Si", 0.1665, 0.1667, 0.0542], ["Si", 0.333, 0.4985, 0.0532], ["Si", 0.4998, 0.833, 0.0536], ["Si", 0.502, 0.3331, 0.0537], ["Si", 0.6664, 0.6674, 0.0534], ["Si", 0.8332, 0.0022, 0.054], ["Si", 0.6642, 0.1644, 0.0563], ["Si", 0.8333, 0.5017, 0.0563], ["Si", 0.0008, 0.8332, 0.0538], ["Si", 0.0017, 0.3335, 0.0567], ["C", 0.1667, 0.5, 0.068], ["C", 0.3333, 0.8333, 0.068], ["C", 0.1667, 1.0, 0.068], ["C", 0.3333, 0.3333, 0.068], ["C", 0.5, 0.6667, 0.068], ["C", 0.5, 0.1667, 0.068], ["C", 0.6667, 0.5, 0.068], ["C", 0.8333, 0.8333, 0.068], ["C", 0.6667, 1.0, 0.068], ["C", 0.8333, 0.3333, 0.068], ["C", 0.0, 0.6667, 0.068], ["C", 0.0, 0.1667, 0.068], ["Si", 0.1667, 0.5, 0.109], ["Si", 0.3333, 0.8333, 0.109], ["Si", 0.1667, 1.0, 0.109], ["Si", 0.3333, 0.3333, 0.109], ["Si", 0.5, 0.6667, 0.109], ["Si", 0.5, 0.1667, 0.109], ["Si", 0.6667, 0.5, 0.109], ["Si", 0.8333, 0.8333, 0.109], ["Si", 0.6667, 1.0, 0.109], ["Si", 0.8333, 0.3333, 0.109], ["Si", 0.0, 0.6667, 0.109], ["Si", 0.0, 0.1667, 0.109], ["C", 0.1667, 0.6667, 0.1227], ["C", 0.3333, 0.0, 0.1227], ["C", 0.1667, 0.1667, 0.1227], ["C", 0.3333, 0.5, 0.1227], ["C", 0.5, 0.8333, 0.1227], ["C", 0.5, 0.3333, 0.1227], ["C", 0.6667, 0.6667, 0.1227], ["C", 0.8333, 0.0, 0.1227], ["C", 0.6667, 0.1667, 0.1227], ["C", 0.8333, 0.5, 0.1227], ["C", 0.0, 0.8333, 0.1227], ["C", 0.0, 0.3333, 0.1227], ["Si", 0.1667, 0.6667, 0.1636], ["Si", 0.3333, 0.0, 0.1636], ["Si", 0.1667, 0.1667, 0.1636], ["Si", 0.3333, 0.5, 0.1636], ["Si", 0.5, 0.8333, 0.1636], ["Si", 0.5, 0.3333, 0.1636], ["Si", 0.6667, 0.6667, 0.1636], ["Si", 0.8333, 0.0, 0.1636], ["Si", 0.6667, 0.1667, 0.1636], ["Si", 0.8333, 0.5, 0.1636], ["Si", 0.0, 0.8333, 0.1636], ["Si", 0.0, 0.3333, 0.1636], ["C", 1.0, 0.5, 0.1771], ["C", 0.1667, 0.8333, 0.1771], ["C", 0.0, 0.0, 0.1771], ["C", 0.1667, 0.3333, 0.1771], ["C", 0.3333, 0.6667, 0.1771], ["C", 0.3333, 0.1667, 0.1771], ["C", 0.5, 0.5, 0.1771], ["C", 0.6667, 0.8333, 0.1771], ["C", 0.5, 1.0, 0.1771], ["C", 0.6667, 0.3333, 0.1771], ["C", 0.8333, 0.6667, 0.1771], ["C", 0.8333, 0.1667, 0.1771], ["Si", 1.0, 0.5, 0.2181], ["Si", 0.1667, 0.8333, 0.2181], ["Si", 0.0, 0.0, 0.2181], ["Si", 0.1667, 0.3333, 0.2181], ["Si", 0.3333, 0.6667, 0.2181], ["Si", 0.3333, 0.1667, 0.2181], ["Si", 0.5, 0.5, 0.2181], ["Si", 0.6667, 0.8333, 0.2181], ["Si", 0.5, 1.0, 0.2181], ["Si", 0.6667, 0.3333, 0.2181], ["Si", 0.8333, 0.6667, 0.2181], ["Si", 0.8333, 0.1667, 0.2181], ["C", 0.1667, 0.6667, 0.2317], ["C", 0.3333, 0.0, 0.2317], ["C", 0.1667, 0.1667, 0.2317], ["C", 0.3333, 0.5, 0.2317], ["C", 0.5, 0.8333, 0.2317], ["C", 0.5, 0.3333, 0.2317], ["C", 0.6667, 0.6667, 0.2317], ["C", 0.8333, 0.0, 0.2317], ["C", 0.6667, 0.1667, 0.2317], ["C", 0.8333, 0.5, 0.2317], ["C", 0.0, 0.8333, 0.2317], ["C", 0.0, 0.3333, 0.2317], ["H", 0.1667, 0.6667, 0.2549], ["H", 0.3333, 0.0, 0.2549], ["H", 0.1667, 0.1667, 0.2549], ["H", 0.3333, 0.5, 0.2549], ["H", 0.5, 0.8333, 0.2549], ["H", 0.5, 0.3333, 0.2549], ["H", 0.6667, 0.6667, 0.2549], ["H", 0.8333, 0.0, 0.2549], ["H", 0.6667, 0.1667, 0.2549], ["H", 0.8333, 0.5, 0.2549], ["H", 0.0, 0.8333, 0.2549], ["H", 0.0, 0.3333, 0.2549], ["La", 0.0816, 0.9486, 0.6621], ["O", 0.1788, 0.19, 0.6829], ["O", 0.2505, 0.4787, 0.6805], ["La", 0.357, 0.5198, 0.7996], ["O", 0.3173, 0.286, 0.8117], ["O", 0.9241, 0.6639, 0.8985], ["La", 0.3267, 0.276, 0.8621], ["La", 0.9899, 0.2736, 0.6652], ["O", 0.502, 0.0561, 0.8261], ["La", 0.1677, 0.452, 0.7309], ["O", 0.8163, 0.2766, 0.9111], ["O", 0.9029, 0.6646, 0.7994], ["O", 0.5098, 0.4951, 0.9616], ["O", 0.2801, 0.0062, 0.784], ["O", 0.392, 0.625, 0.7534], ["O", 0.1609, 0.0125, 0.8445], ["O", 0.5868, 0.5341, 0.7881], ["O", 0.358, 0.7785, 0.8643], ["O", 0.8241, 0.6601, 0.6289], ["O", 0.1457, 0.5717, 0.8141], ["La", 0.7267, 0.712, 0.9285], ["O", 0.3514, 0.6746, 0.6282], ["O", 0.6722, 0.3507, 0.629], ["O", 0.3427, 0.6639, 0.9633], ["O", 0.9531, 0.6822, 0.6805], ["La", 0.4613, 0.8347, 0.7265], ["La", 0.224, 0.7017, 0.6617], ["La", 0.1463, 0.0028, 0.9301], ["O", 0.7728, 0.5398, 0.7322], ["La", 0.265, 0.8759, 0.8285], ["O", 0.2098, 0.6901, 0.715], ["La", 0.3923, 0.829, 0.9261], ["O", 0.6825, 0.8588, 0.9621], ["O", 0.3695, 0.5224, 0.8549], ["Hf", 0.7417, 0.7171, 0.8101], ["O", 0.767, 0.296, 0.7934], ["Hf", 0.7618, 0.5364, 0.8691], ["O", 0.4559, 0.0675, 0.9043], ["Hf", 0.9369, 0.4989, 0.8019], ["O", 0.523, 0.2584, 0.7452], ["O", 0.9917, 0.4953, 0.7585], ["Hf", 0.5256, 0.7406, 0.8616], ["O", 0.1666, 0.8383, 0.6291], ["La", 0.2994, 0.4516, 0.9339], ["N", 0.0121, 0.5006, 0.6337], ["La", 0.9288, 0.9933, 0.8604], ["La", 0.839, 0.9853, 0.7245], ["O", 0.0816, 0.2519, 0.8618], ["N", 0.83, 0.3335, 0.9776], ["O", 0.7905, 0.3473, 0.6828], ["O", 0.687, 0.9696, 0.8593], ["Hf", 0.8509, 0.5034, 0.6531], ["La", 0.006, 0.7068, 0.7328], ["O", 0.3036, 0.2422, 0.9123], ["La", 0.5165, 0.2561, 0.7979], ["O", 0.6521, 0.4644, 0.9071], ["O", 0.5529, 0.753, 0.815], ["Hf", 0.3253, 0.3604, 0.6586], ["La", 0.5488, 0.5096, 0.7364], ["O", 0.8394, 0.6377, 0.9646], ["O", 0.321, 0.1542, 0.9649], ["O", 0.9127, 0.9655, 0.9103], ["O", 0.6192, 0.7393, 0.7106], ["O", 0.2582, 0.3129, 0.7533], ["O", 0.5871, 0.3438, 0.8513], ["La", 0.6657, 0.6682, 0.665], ["O", 0.337, 0.183, 0.6315], ["N", 0.8145, 0.1566, 0.6307], ["O", 0.9973, 0.0132, 0.6265], ["N", 0.1011, 0.3066, 0.9624], ["O", 0.6561, 0.814, 0.627], ["O", 0.994, 0.9928, 0.9648], ["La", 0.7635, 0.3038, 0.7356], ["O", 0.5083, 0.9957, 0.6294], ["La", 0.8719, 0.1212, 0.9407], ["O", 0.1719, 0.5685, 0.9124], ["La", 0.5304, 0.2594, 0.9368], ["O", 0.4985, 0.4057, 0.6849], ["La", 0.6821, 0.0106, 0.8026], ["O", 0.4922, 0.501, 0.6296], ["O", 0.6612, 0.013, 0.7528], ["O", 0.173, 0.3321, 0.628], ["Hf", 0.681, 0.9802, 0.651], ["La", 0.644, 0.1641, 0.8708], ["O", 0.3055, 0.9971, 0.6897], ["La", 0.9506, 0.5212, 0.9324], ["N", 0.8617, 0.9391, 0.805], ["La", 0.1259, 0.4902, 0.864], ["O", 0.9407, 0.2349, 0.7184], ["O", 0.1734, 0.8295, 0.9607], ["O", 0.5264, 0.7207, 0.9057], ["N", 0.7268, 0.6978, 0.8541], ["O", 0.8333, 0.9569, 0.6753], ["La", 0.1171, 0.077, 0.7913], ["O", 0.8923, 0.4702, 0.8475], ["La", 0.2818, 0.134, 0.7261], ["La", 0.5203, 0.1703, 0.6649], ["O", 0.5936, 0.0062, 0.6875], ["O", 0.0374, 0.9534, 0.7384], ["O", 0.5201, 0.0258, 0.9638]]}, "definitions": "The barrier for holes is the channel's valence edge less the insulator's, and that for electrons is the insulator's conduction edge less the channel's. By our own rule, the glass's valence edge passes over one filled level for every 20 anions, which in oxides usually puts it 0.2 to 0.7 eV under the highest, and with nitrogen can put it further. Its conduction edge passes over up to as many empty levels that are spread over fewer than ten atoms.", "notes_on_the_results": {"caveats": ["Half or more of this design's stacks partly crystallised, so its mean barriers aren't those of a wholly amorphous insulator."]}, "run_times": ["r²SCAN and HSE06 on the channel's crystal (8 atoms): 8 s on 16 vCPUs (Intel Xeon).", "melt, quench and vibrations of the glass with PET-MAD, 6 runs (91 atoms): 1,690 to 2,629 s each on 4 vCPUs (AMD EPYC).", "r²SCAN relaxation of the glass in the DFT code, 6 runs (91 atoms): 607 to 926 s each on 16 vCPUs (AMD EPYC, Intel Xeon).", "levels of the glass in the DFT code, once with HSE06 and twice with dielectric-dependent PBE0, 6 runs (91 atoms): 350 to 591 s each on 16 vCPUs (AMD EPYC, Intel Xeon).", "melt and quench of the insulator on the channel with PET-MAD, 10 runs (268 atoms): 697 to 2,381 s each on 16 vCPUs (AMD EPYC, Intel Xeon).", "r²SCAN relaxation of the stack in the DFT code, 10 runs (364 atoms): 300 to 1,022 s each on 16 vCPUs (AMD EPYC)."]}